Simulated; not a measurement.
{"material": "amorphous Hf₈₅Al₁₅ oxynitride with 22% N", "nominal_atomic_percent": {"Al": 5.49, "Hf": 31.09, "N": 13.95, "O": 49.47}, "how_its_cells_were_made": "The learned potential PET-MAD-S 1.6 cooled 6 melts of about 99 atoms (starting temperature 4200 to 4500 K) at 92 to 300 K/ps, with its pressure corrected to DFT's, to 45% of their starting temperature, and then to 300 K in a few ps. VASP, in r²SCAN+rVV10 without spin, then relaxed each glass's atoms and volume at 0 K. Springs kept the hot anions from pairing. So fast a quench leaves more disorder than a real glass has, and the composition may really crystallise or unmix.", "cell": "Number 6 of 6. One cell's values scatter about the glass's.", "atoms_in_the_cell": {"Al": 5, "Hf": 30, "N": 13, "O": 48}, "structure": {"method": "A learned potential's quench, last relaxed in r²SCAN+rVV10 by our DFT code.", "cubic_cell_side_angstrom": 10.504, "positions_angstrom": {"Al": [[9.13, 9.02, 6.07], [2.96, 5.45, 7.52], [3.64, 3.84, 2.6], [9.21, 7.14, 3.55], [0.31, 5.86, 8.47]], "Hf": [[0.78, 7.02, 0.95], [1.95, 4.44, 4.9], [6.53, 3.86, 4.3], [9.27, 5.41, 5.74], [3.69, 7.74, 9.84], [4.77, 9.38, 6.82], [7.69, 1.2, 6.86], [7.37, 3.12, 9.22], [6.11, 6.18, 7.32], [3.47, 9.34, 2.16], [8.98, 1.36, 3.85], [2.83, 0.57, 9.6], [6.44, 1.61, 1.63], [1.8, 4.08, 10.42], [4.21, 2.49, 7.33], [7.51, 9.57, 9.24], [1.24, 1.37, 2.43], [0.34, 2.53, 7.39], [4.4, 6.78, 4.16], [4.08, 1.54, 4.22], [8.26, 6.54, 9.61], [9.31, 4.21, 1.92], [1.43, 0.13, 5.44], [8.85, 9.38, 1.57], [1.81, 7.54, 5.58], [4.8, 4.67, 9.93], [0.34, 9.24, 8.49], [9.9, 1.42, 10.16], [6.56, 6.9, 1.71], [6.42, 9.55, 3.91]], "N": [[6.26, 2.34, 7.72], [3.43, 6.16, 5.84], [0.57, 5.05, 1.25], [2.83, 5.72, 9.43], [2.43, 2.8, 3.51], [8.99, 2.14, 8.23], [7.63, 0.22, 2.7], [7.52, 8.2, 0.31], [6.82, 5.11, 8.99], [10.33, 7.24, 9.6], [0.44, 9.0, 6.36], [10.19, 8.0, 2.28], [0.94, 0.82, 8.66]], "O": [[2.83, 7.99, 3.77], [5.21, 8.24, 2.7], [0.55, 4.11, 8.8], [8.8, 5.36, 3.63], [2.61, 7.78, 1.11], [5.93, 3.08, 0.19], [2.64, 0.13, 3.64], [8.01, 5.65, 1.02], [8.89, 9.75, 7.68], [7.63, 2.93, 2.71], [3.23, 5.29, 3.4], [9.9, 0.68, 1.56], [2.88, 1.48, 5.94], [1.08, 2.28, 0.5], [2.34, 0.21, 1.11], [0.19, 0.19, 3.79], [8.09, 10.15, 5.2], [4.71, 7.67, 8.04], [9.51, 9.84, 10.04], [7.79, 2.41, 5.19], [4.63, 4.72, 7.82], [3.55, 4.04, 0.93], [2.25, 9.01, 9.07], [2.93, 9.25, 6.07], [5.11, 6.46, 0.35], [10.22, 2.78, 3.07], [5.93, 5.59, 3.28], [6.46, 10.15, 7.65], [10.27, 1.3, 5.92], [4.03, 0.47, 8.01], [1.39, 6.42, 7.26], [5.33, 0.18, 5.24], [3.31, 2.64, 9.23], [0.05, 3.9, 5.82], [4.94, 3.12, 5.36], [8.98, 7.43, 5.31], [5.69, 8.0, 5.43], [5.03, 0.35, 2.62], [9.22, 5.69, 7.72], [8.88, 3.11, 0.26], [7.35, 7.61, 8.16], [7.15, 5.15, 5.85], [7.34, 0.79, 10.4], [2.43, 3.82, 6.81], [5.13, 2.89, 2.89], [4.37, 9.5, 0.14], [7.72, 8.04, 3.06], [0.66, 6.08, 4.65]]}}, "density": {"method": "The volume that VASP's r²SCAN+rVV10 gave after the learned potential's quench.", "known_error": "It was 4% from the measured density (root mean square) in 45 oxide glasses and dense films.", "g_per_cm3": 9.23}, "thermal_conductivity": {"method": "Calculated by the harmonic theory of Allen and Feldman, in r²SCAN+rVV10 without spin, by our plane-wave PAW DFT code. That relaxed the cell's atoms again at its volume, to 0.003 eV/Å, and found its force constants by perturbation theory, at 500 eV and Γ. They were interpolated to 4×4×4 wavevectors, with the long-ranged forces of the Born charges. A mode's diffusivity sums its couplings to the others by the heat flux, and we gave that sum's delta function a Gaussian's standard deviation of 1.3 meV, which is four spacings of the lower half of the modes. The modes have Bose–Einstein statistics, and the structure is frozen at every temperature. Anharmonicity, the long free paths of sound waves, any electrons' heat and a film's interfaces are left out.", "known_error": "It usually reads low, and it failed its check on films. For about 55 bulk oxide glasses at room temperature, it gave a median 0.8 of the measured value, and 0.65 to 1.1 for eight in ten. About a quarter of those were measured as diffusivities, which we multiplied by our own heat capacities. For 19 oxide and nitride films the median was 0.8 too, but that range was 0.5 to 1.6, and it predicted the changes between one laboratory's films no better than assuming none. In–Zn and In–Ga–Zn oxides read 0.45 to 0.75, and no oxide of Hf or Zr could be checked. Other temperatures are nearly unchecked, and the cold values can be much lower still, as Si₃N₄'s was at 100 K.", "at_300_k_w_per_m_k": 0.87, "along_x_y_and_z_at_300_k_w_per_m_k": [0.882, 0.853, 0.873], "by_temperature_w_per_m_k": {"100 K": 0.418, "150 K": 0.579, "200 K": 0.705, "250 K": 0.8, "300 K": 0.87, "400 K": 0.958, "500 K": 1.01, "600 K": 1.04}}, "dielectric_response": {"method": "Perturbation theory in r²SCAN+rVV10 by our DFT code, on a shifted 2×2×2 mesh, with the ions' part from the harmonic modes at Γ. One soft mode can dominate that part in a cell.", "known_error": "These weren't themselves checked against measurements. In 356 oxide cells both constants were a median 2% above those of a method in VASP, whose static constant erred by about 25% against measured oxides. That one was 1.6 to 1.8 times too high for five of nine films with much La or Zr, and only 0.4 to 0.6 of the four highest measured constants, those of Nb₂O₅, SrTa₂O₆, LaLuO₃ and a bismuth borate.", "electronic_dielectric_constant": 4.9, "static_dielectric_constant": 22.8, "mean_born_charges_e": {"Al": 2.89, "Hf": 4.96, "N": -3.05, "O": -2.58}}, "notes_on_the_results": {"remarks": ["1 of the 6 melts showed Bragg peaks at first, and ended amorphous only when cooled again, faster."]}, "run_times": ["r²SCAN+rVV10 relaxation, perturbation theory with a field and Allen–Feldman sums in our DFT code (96 atoms): 771 s on 16 vCPUs (AMD EPYC)."]}